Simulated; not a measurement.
{"formula": "C3H5N9O4", "space_group": "P2_1/m", "property": "refractive index and optical absorption", "method": {"name": "r²SCAN+rVV10 by independent particles, moved to HSE06's gap, without excitons, local fields, phonons or spin–orbit coupling", "program": "dft", "known_error": "In our tests on three crystals of molecules or rare-gas atoms the refractive index was 6 to 9% too high, partly because their relaxed cells are denser than the measured ones."}, "notes": ["Local fields, which are strong in a molecule or a molecular ion, would lower the index most along its bonds, and can halve the birefringence, though they hardly changed a carbonate's.", "The onsets rest on HSE06's gap, which is too narrow in such crystals, and leave out excitons, which lower a real edge and so take back much of that error, or reverse it. In our two tests, that gap lay 0.3 and 0.4 eV above the measured edge of absorption.", "Coordinates of k are in the reciprocal axes of the conventional cell."], "caution": "The crystal's structure or ground state is in some doubt; see the notes after the results.", "structure": {"cell": {"a": 7.206, "b": 5.819, "c": 9.674, "beta": 108.26}, "sites": [["C", "2e", 0.1518, 0.25, 0.2389], ["C", "2e", 0.1755, 0.25, 0.4708], ["C", "2e", 0.7651, 0.25, 0.1557], ["H", "2e", 0.4906, 0.25, 0.5282], ["H", "2e", 0.4889, 0.25, 0.1592], ["H", "2e", 0.5181, 0.25, -0.0171], ["H", "2e", 0.7739, 0.25, 0.7215], ["H", "2e", 0.8508, 0.25, 0.5884], ["O", "2e", 0.1636, 0.25, 0.8187], ["O", "2e", 0.412, 0.25, 0.7361], ["O", "2e", 0.7315, 0.25, 0.6163], ["O", "2e", 0.7808, 0.25, 0.922], ["N", "2e", 0.0463, 0.25, 0.3338], ["N", "2e", 0.0665, 0.25, 0.0937], ["N", "2e", 0.1045, 0.25, 0.5829], ["N", "2e", 0.2335, 0.25, 0.716], ["N", "2e", 0.3406, 0.25, 0.3082], ["N", "2e", 0.3522, 0.25, 0.4505], ["N", "2e", 0.5746, 0.25, 0.0932], ["N", "2e", 0.8492, 0.25, 0.2964], ["N", "2e", 0.8783, 0.25, 0.0523]], "relaxed_in": "r²SCAN+rVV10", "starting_structure": "a measured one from the Crystallography Open Database"}, "values": {"refractive_index_at_long_wavelengths": 1.96, "electronic_permittivity": 3.86, "refractive_index_at_589_nm": 2.12, "refractive_index_at_589_nm_by_polarisation": {"along b": 1.5, "at 26° from a": 2.05, "at 45° from c": 2.67}, "birefringence_at_long_wavelengths": 0.898, "birefringence_at_589_nm": 1.171, "abbe_number": null, "onset_of_direct_absorption_at_1_per_μm_eV": 2.63, "onset_above_band_gap_eV": 0.05, "onset_of_direct_absorption_at_10_per_μm_eV": 2.9, "direct_absorption_at_589_nm_per_μm": 0, "efficiency_of_an_ideal_solar_cell_0.5_μm_thick_by_direct_absorption_percent": 9.9}, "ground_state": {"method": "r²SCAN+rVV10", "program": "dft", "energy_above_hull_meV_per_atom": 487, "magnetic_order": "none"}, "notes_on_the_results": {"notes": ["Every transition is moved up by 0.80 eV, which makes the least direct gap 2.60 eV, as in HSE06. That is also its band gap, to within 0.02 eV.", "The transition across r²SCAN+rVV10's least direct gap, at the zone-boundary point k = (0.5, 0, −0.5), is forbidden or nearly so: its Kane energy 2|p|²/m is under 0.01 eV. The first transition at that point whose mean Kane energy is 1 eV or more lies 1.47 eV higher.", "Some polarisation reaches 1 per μm at 2.61 eV, and at 2.86 eV all of them do, a spread of 0.25 eV. The first polarisation lies at 4° from a and the last at 27° from c, 41° apart.", "Up to 10 eV, the mean ε₂, smoothed by 0.1 eV, has 10 peaks, of which the lowest in energy and the most prominent are 2.0 at 3.0 eV, 4.9 at 3.6 eV, 6.6 at 4.2 eV and 3.1 at 6.1 eV.", "The mean index rises by 0.2283 from 656 to 486 nm, for an Abbe number of 4.9, which doesn't count, since the crystal absorbs at or near those wavelengths.", "Sunlight (AM1.5G) offers 5.3 mA/cm² above the band gap of 2.58 eV, of which a film 500 nm thick on a mirror, with no reflection at its front, absorbs 4.7. With only the radiative loss of a perfect absorber with that gap, a film's efficiency would be 9.9%.", "The remaining notes are on the crystal's structure and ground state.", "Its volume ends 7% smaller than in the measured structure from which it began. The calculation leaves out thermal and zero-point expansion.", "In our tests on crystals of molecules, so narrow a gap in r²SCAN+rVV10 was typically 25 to 40% narrower than HSE06's, which may itself be too narrow."]}, "run_times": {"this_property": ["HSE06 single point with band energies (42 atoms, 24 k-points, bands at 5 k-points): 32 s on 16 vCPUs (AMD EPYC).", "r²SCAN+rVV10 single point with independent-particle optics (42 atoms, 40 k-points, 20-point k-mesh for the optics, 183 bands, k·p interpolation between the k-points): 27 s on 16 vCPUs (AMD EPYC).", "r²SCAN+rVV10 single point with independent-particle optics (42 atoms, 40 k-points, 1 k-point for the optics, 54 empty bands): 18 s on 16 vCPUs (AMD EPYC).", "Together these used 21 vCPU-minutes."]}}